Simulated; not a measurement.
{"title": "Cl₂ breaking its Cl–Cl bond, on bare WC(0001), ending in W", "sort": "an etchant's dissociation", "process": "chemical etching, by neutral molecules or atoms in a vacuum, with no ions, light or solvent", "equation": "the surface + Cl₂(g) → 2 Cl (each on 3 W)", "notation": "A star marks an atom that is bound to the rest of the solid, a dot a dangling bond, and (g) one molecule or atom in the gas.", "surface": "bare WC(0001), ending in W.", "molecules": ["Cl₂, chlorine"], "series": [{"series": "A molecule breaks one of its bonds on a bare surface (the surface: bare WC(0001), ending in W)", "what_changes": "the etchant", "here": "Cl₂"}, {"series": "A molecule breaks one of its bonds on a bare surface (the etchant: Cl₂)", "what_changes": "the surface and its site", "here": "bare WC(0001), ending in W"}], "method": {"slab": "The slab was cut from the bulk crystal, with 7 atomic layers, and W outermost on both sides. The lowest 3 are held at the bulk's places. For this record DFT relaxed all but the 36 held atoms of the slab's 84 (W₄₈C₃₆), in a periodic cell of 10.07 by 10.07 Å at 120° (0.88 nm²) that is 27.5 Å high.", "dft": "Plane-wave PAW DFT, with a cutoff of 510 eV (around which the plane waves fade out), a 3×3 mesh of k-points centred on Γ, Gaussian smearing of 0.2 eV and a dipole correction. Each gas is one molecule in a box, at the same cutoff. Structures were converged on r²SCAN+rVV10's own forces, to 0.03 eV/Å unless a doubt says otherwise, by our optimiser, in which a learned potential only chooses the next point. Each energy is then a single point with a search for lower electronic states, magnetic ones included. The values in rev-vdW-DF2 and RPBE are such single points on r²SCAN+rVV10's structures, and not those methods' own minima or saddles. RPBE has no dispersion term, so can put a state that dispersion binds, as it does a large adsorbed molecule, far too high.", "search": "Paths were searched with the potential PET-MAD (PET-MAD-S 1.6, learned from r²SCAN without spin), with D3(BJ) added. From 2 choices of reacting atoms it relaxed 80 poses with the bonds half made, tried to climb from 16 of them to saddles, and drove the bonds from 10 other starts, and found 10 paths, repeats included. The choices were of these sorts: with only Cl drawn to W; with Cl drawn to W and Cl to W. One of the lowest paths was then tried in DFT. A lower path, or another reaction altogether, may exist. Any barrier between the gas and the path's start wasn't searched for in DFT. Beside those counts, a second search from 40 new starts, with another learned potential, offered DFT no further path. The lowest product was sought from poses of the whole gas, and then by 349 relaxations in another learned potential, with the fragments set down at random sites or as in like cases' products. DFT relaxed 4 of the forms that those searches gave. The times that are listed leave out those searches' runs on the potentials.", "zero_point_terms": "They are harmonic, from the vibrations of 6 atoms at and around the reacting bonds, with all the others held.", "warnings": "The optimiser's points go through the program's interface for dynamics, which can warn of a trajectory's energy whenever the search jumps to an unrelated structure. A real change of electronic state at a given structure shows against its single point, and is then listed as a doubt."}, "known_errors": ["This sort of step hasn't been checked against measurements. Where 17 saddles from the same search were set against experiments, mostly for small molecules on silicon and metals, r²SCAN+rVV10's energy from the gas was off by 0.38 eV on average (70% of their mean size), and too low in 16. In a related check of 14 measured bonds of H, O, Cl and I atoms to metals, r²SCAN+rVV10 overbound by a mean 12% (28% in the four with a halogen), where RPBE erred by 5%.", "In a random 44 steps with a whole barrier, a harder search from another seed moved that by a mean 0.04 eV (3%), and lowered no highest saddle by over 0.05 eV, but in two it found only a barrier 0.3 or 0.5 eV (5 or 48%) higher. Of eight with a partial or stray path, it lowered one by 1.05 eV (75% of those barriers' mean). Of 11 with no barrier, it gave a saddle in one. ", "Energies are electronic ones, extrapolated to no smearing, with no zero-point, thermal or entropy terms and no spin–orbit coupling. They hold for this slab and coverage, and the slab's size wasn't varied for this case."], "reacting_bonds": {"mechanism_searched": "One Cl–Cl bond parts. The halves were drawn towards open atoms of the surface, but are free to end anywhere, or to part further.", "site_and_mechanism": "with only Cl drawn to W", "bonds_to_break": ["Cl85–Cl86"], "pairs_that_the_search_drew_together": ["W73–Cl85"]}, "outcome": "No barrier was found along this path. DFT followed it downhill to the reacted state. It starts 0.23 eV below the reactants apart, with the gas's nearest atom 4.1 Å from one of the surface's. The lowest product found is another form of 2 Cl (each on 3 W).", "values": [{"quantity": "barrier from the path's start to its end", "definition": "No saddle was found, in r²SCAN+rVV10. The other methods didn't test that.", "eV": {"r²SCAN+rVV10": 0.0}}, {"quantity": "reaction energy", "definition": "The energy of the path's end less that of the reactants apart. It's negative where the step releases energy. The product is the minimum in which this path ends, and may not be the lowest.", "eV": {"r²SCAN+rVV10": -6.23, "rev-vdW-DF2": -5.78, "RPBE": -4.68}, "agreement": "The slab's 2 methods with dispersion agree on the sign, and span 0.45 eV, or 7% of r²SCAN+rVV10's value. RPBE, without dispersion, has the same sign as r²SCAN+rVV10.", "zero_point_term_to_add_eV": {"r²SCAN+rVV10": 0.04}}, {"quantity": "reaction energy to the lowest product found", "definition": "The energy of the same bond's splitting, to the lowest product of a separate search over sites and conformers, which a learned potential proposed and DFT relaxed. No path to that product was calculated. This case's series take this value. In it Cl85 is bonded to W74, W73 and W83; Cl86 is bonded to W82, W81 and W78.", "eV": {"r²SCAN+rVV10": -6.86, "rev-vdW-DF2": -6.27, "RPBE": -5.14}, "agreement": "The slab's 2 methods with dispersion agree on the sign, and span 0.59 eV, or 9% of r²SCAN+rVV10's value. RPBE, without dispersion, has the same sign as r²SCAN+rVV10."}], "states": {"about": "All of these are r²SCAN+rVV10's, unless a key names another method. An atom's number is its place in the cell, and a bonded neighbour is any atom within about 1.3 times the sum of the covalent radii, which at a saddle can be a mere contact. Energies count from the surface before the step, with any arriving gas far away. Where a molecule has no bound empty level, its LUMO is a state of its box. A d band's centre is taken from 10 eV below the Fermi level to 5 eV above. The dipole is the whole cell's, and is positive where its positive end is on top.", "in_order": [{"state": "the surface before the step", "is": "a minimum", "bonded_neighbours_Å": {"W73": "C71 2.16, C61 2.16, C70 2.16"}, "bader_charges_e": {"W73": 0.72}, "work_function_eV": 5.17, "d_band_centres_from_the_fermi_level_eV": {"W73": -0.37}, "dipole_e_Å": -0.01}, {"state": "the arriving gas", "is": "a molecule of Cl₂", "lengths_Å": {"Cl85–Cl86": 1.99}, "bonded_neighbours_Å": {"Cl85": "Cl86 1.99", "Cl86": "Cl85 1.99"}, "bader_charges_e": {"Cl85": 0.0, "Cl86": 0.0}, "homo_lumo_gap_eV": {"r²SCAN+rVV10": 3.47}}, {"state": "the path's start", "is": "no minimum, but the point from which DFT's free relaxation began, as the potential's search placed it", "energy_eV": -0.23, "lengths_Å": {"Cl85–Cl86": 2.02, "W73–Cl85": 4.05}}, {"state": "the path's end", "is": "a minimum", "energy_eV": -6.23, "lengths_Å": {"Cl85–Cl86": 3.53, "W73–Cl85": 2.58}, "bonded_neighbours_Å": {"W73": "C71 2.15, C70 2.15, C61 2.18, Cl86 2.52, Cl85 2.58", "Cl85": "W83 2.53, W82 2.53, W73 2.58", "Cl86": "W76 2.48, W77 2.48, W73 2.52"}, "bader_charges_e": {"W73": 1.1, "Cl85": -0.66, "Cl86": -0.63, "sum over the atoms from the gas": -1.29}, "work_function_eV": 4.52, "dipole_e_Å": 0.3, "other_bonds_since_the_reactants": "W73–Cl86, W76–Cl86, W77–Cl86, W82–Cl85 and W83–Cl85 formed"}]}, "structures": {"about": "Positions in Å of the reacting groups and the atoms that hold them, with the vacuum along +z. The minima and saddles are r²SCAN+rVV10's. The slab is periodic in its plane, so two bonded atoms may be printed a cell apart.", "the path's start": "C61 -0.84 4.36 13.11; C70 -3.36 2.91 13.11; C71 -3.36 5.81 13.11; W73 -2.51 4.36 14.47; W76 0.00 2.91 14.46; W77 0.00 5.81 14.46; W82 -5.03 2.91 14.46; W83 -5.03 5.81 14.47; Cl85 -3.32 4.58 18.43; Cl86 -2.91 4.57 20.41", "the path's end": "C61 -0.85 4.36 13.14; C70 -3.36 2.90 13.13; C71 -3.36 5.82 13.13; W73 -2.56 4.36 14.49; W76 0.03 2.85 14.47; W77 0.03 5.87 14.47; W82 -5.04 2.88 14.48; W83 -5.04 5.84 14.48; Cl85 -4.30 4.36 16.39; Cl86 -0.77 4.36 16.26"}, "run_times": ["search for the step's paths with the learned potential PET-MAD and D3(BJ) (86 atoms): 778 s on 16 vCPUs (AMD EPYC).", "starts for a second search with the learned potential PET-MAD and D3(BJ) (86 atoms): 217 s on 8 vCPUs (Intel Xeon).", "searches for saddles and their ends with a learned potential, and not DFT (86 atoms): 20 s on one shared H100.", "r²SCAN+rVV10 relaxation, with the learned potential PET-MAD choosing the steps, 5 runs (84 to 86 atoms): 128 to 241 s each on 16 vCPUs (AMD EPYC 9755, Intel Xeon 6975P-C).", "r²SCAN+rVV10 single point, with a search for lower electronic states, 7 runs (84 to 86 atoms): 456 to 806 s each on 16 vCPUs (AMD EPYC, AMD EPYC 9755, Intel Xeon, Intel Xeon 6975P-C).", "r²SCAN+rVV10 relaxation of a molecule in the DFT code, with the learned potential PET-MAD choosing the steps (2 atoms): 10 s on 8 vCPUs (AMD EPYC).", "r²SCAN+rVV10 single point of a molecule in the DFT code, with a search for lower electronic states (2 atoms): 13 s on 8 vCPUs (AMD EPYC).", "r²SCAN+rVV10 search for saddles and their ends in the DFT code, with the learned potential PET-MAD choosing the steps (86 atoms): 860 s on 16 vCPUs (AMD EPYC).", "rev-vdW-DF2 single point, with a search for lower electronic states, 3 runs (84 to 86 atoms): 267 to 356 s each on 16 vCPUs (AMD EPYC, Intel Xeon, Intel Xeon 6975P-C).", "RPBE single point, with a search for lower electronic states, 3 runs (84 to 86 atoms): 283 to 368 s each on 16 vCPUs (AMD EPYC, AMD EPYC 9755).", "rev-vdW-DF2 single point of a molecule in the DFT code, with a search for lower electronic states (2 atoms): 9 s on 8 vCPUs (AMD EPYC).", "RPBE single point of a molecule in the DFT code, with a search for lower electronic states (2 atoms): 5 s on 8 vCPUs (AMD EPYC).", "r²SCAN+rVV10 force constants by finite differences in the DFT code, 2 runs (84 to 86 atoms): 581 to 629 s each on 16 vCPUs (AMD EPYC, Intel Xeon).", "r²SCAN+rVV10 force constants by finite differences in the DFT code (2 atoms): 23 s on 8 vCPUs (AMD EPYC)."]}